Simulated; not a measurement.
{"step": "MoCl* + H* → Mo* + HCl*", "face": "Mo(110)", "about": "Part of a network of reactions for the thermal atomic layer deposition of Mo on itself. The slab was cut from the crystal at rev-vdW-DF2's lattice (a = 3.149 Å), and is 6.7 Å thick, with its lowest 50% of atoms held. In rev-vdW-DF2's tests of this slab with Cl, CO and an adatom, a finer k-mesh than the energies' moved an energy of adsorption by up to 0.03 eV (1.5%), a wider cell (where the site was the same) by 0.02 eV (0.8%), and more held layers by 0.02 eV (0.9%), where the percentages are of those energies' mean size. ", "method": "Plane-wave PAW DFT in our DFT code. rev-vdW-DF2 made the structures and vibrations, from starts that learned potentials proposed, and r²SCAN+rVV10, optB88-vdW and RPBE are single points on those structures. optB88-vdW is close kin to rev-vdW-DF2, so their agreement shows little, and RPBE has no dispersion, so it binds large fragments too weakly. A star marks what is adsorbed. Each fragment is alone in its cell on a clean face, where a film that grows is crowded and rough. Energies are electronic, with no zero-point energy unless they say so. The slab is Mo64, with its lowest 32 atoms held, in a cell of 1.12 nm² by 22.5 Å, with a dipole correction. Its k-mesh is 2×2 shifted for structures and 3×3 for energies, which are extrapolated from a Gaussian smearing of 0.2 eV. Each energy had a search for lower electronic states. rev-vdW-DF2's also tested for a magnet, and the other methods have spin only where it found one. Reactants and products are each at their lowest found, and apart, from runs that aren't among those timed here.", "search": "The learned potential PET-MAD began 36 scans and 80 guesses with the bonds half made, and refined the lowest.", "known_errors": ["Against 9 binding energies of H, O and small molecules on Ru, Rh and Ir, derived from measurements, the mean absolute error was 0.33 eV (29% of the mean size) in rev-vdW-DF2, 0.49 (43%) in r²SCAN+rVV10, 0.33 (29%) in optB88-vdW and 0.29 (25%) in RPBE. In rev-vdW-DF2, all of them were too strong. RPBE's error is mostly that of NH₃ and two alkanes, which it binds too weakly or not at all. In rev-vdW-DF2, 7 differences between them of over 0.2 eV (0.61 on average) were 25% off, and 100% had the right sign. So rev-vdW-DF2 missed our pass mark (0.2 eV and 25%, with differences under 50% off and 85% right in sign). Trends between faces are barely tested. No measured case had a halogen, a precursor or a large ligand, or was on Mo or a compound.", "In all 26 whole reactions that were checked against tabulated enthalpies (of metal halides, carbonyls and RuO₄), all four methods put the way from the gaseous precursor to the film too far uphill, by a mean 1.6 to 1.9 eV a molecule (47% to 57% of the mean size). Their spread doesn't show this error, and how it's shared among the steps is unknown.", "A random 162 steps were searched again on PET-MAD alone, about three times as hard and from another seed. In rev-vdW-DF2 its top was over 0.1 eV lower (about 14% of a typical barrier) in 24, and that much higher in 11. Only 10 of the lower ones were converged saddles that lead to the products, and those were at most 0.5 eV lower.", "As a test of the program alone, VASP made r²SCAN+rVV10 single points on the same structures for 1099 steps of smaller fragments without spin. Its barriers differed from our DFT code's by a mean 0.004 eV (0.6% of their mean size), and by at most 0.03."], "outcome": "Its barrier is unknown, which doesn't show that the step is slow. The search with the potential found no path from these reactants to these products.", "reaction_energy_eV": {"rev-vdW-DF2": 2.19, "r²SCAN+rVV10": 2.36, "optB88-vdW": 2.19, "RPBE": 2.08, "range": "0.28 eV, 13% of their mean size (0.17 eV without RPBE)", "signs": "agree"}, "run_times": ["a search for a fragment's poses with the learned potential PET-MAD (66 atoms): 80 s on 16 vCPUs (AMD EPYC).", "a search for a step's saddles with the learned potential PET-MAD (67 atoms): 863 s on 16 vCPUs (AMD EPYC)."]}